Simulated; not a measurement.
{"formula": "TeO2", "space_group": "P2_12_12_1", "property": "point defect", "of": {"defect": "Al on Te's site"}, "method": {"name": "HSE06 supercell at one k-point, with the atoms held where r²SCAN left them after a search in PBEsol, and corrected for its size", "program": "VASP 6.6.1, with our DFT code for the band gap and the permittivities, and pydefect 0.10.1 for the correction", "known_error": "Only two deep acceptors' levels were checked, which were 0.06 and 0.13 eV deeper than measured."}, "notes": ["Charges from −1 to −3 were calculated, in a supercell of 48 atoms whose images lie 9.8 Å apart. There, at one mean-value k-point, away from Γ, VASP relaxed eight defect structures with PBEsol, and then, with r²SCAN, the best at each charge that the defect held. A relaxation stops, often at its first step in the second functional, once it is predicted to gain under 4 meV more in the first or 8 meV in the second, and that gain is counted. One that runs out of steps may have up to 50 meV left. The size correction (after Kumagai and Oba) uses a static permittivity of 11 to 22 by axis.", "Only the nearest neighbours are listed, so longer bonds may be left out.", "The remaining notes are on the crystal's structure and ground state.", "The gap in r²SCAN is typically 20 to 30% too narrow, by our tests.", "With spin–orbit coupling a gap in r²SCAN is usually too narrow, so it needn't be nearer the real one than the gap without."], "caution": "Some of these results are doubtful; see the notes after them.", "values": {"host_band_gap_eV": 4.25, "stable_charges": null, "transition_levels": [{"charges": "0/-1", "above_valence_band_eV": null, "below_conduction_band_eV": null}, {"charges": "-1/-3", "above_valence_band_eV": 3.71, "below_conduction_band_eV": 0.54}]}, "structure": {"cell": {"a": 4.433, "b": 4.882, "c": 8.785}, "sites": [["Te", "4a", 0.1184, 0.0321, 0.3975], ["O", "4a", 0.1712, 0.2464, 0.2246], ["O", "4a", 0.2252, 0.3572, 0.5397]], "relaxed_in": "r²SCAN", "starting_structure": "a measured one from the Crystallography Open Database"}, "ground_state": {"method": "r²SCAN", "program": "our DFT code", "energy_above_hull_meV_per_atom": 0, "magnetic_order": "none"}, "notes_on_the_results": {"notes": ["VASP then ran HSE06 on four of the defect's structures and on the perfect cell, with the atoms held. Those are the states that were stable in r²SCAN or might become so, and the hybrid hasn't tested any other charge. The valence-band top is the perfect cell's highest level, moved by r²SCAN's step from its k-point to the true top, and the gap of 4.2 eV is HSE06's by our DFT code. These values leave out spin–orbit coupling, which narrows the ground state's gap by 0.13 eV.", "The study in r²SCAN has these doubts. No charge more positive than −1 was calculated. The defect may rearrange again to take more carriers, so which of those are stable isn't known. The hybrid ran only on its structures, so a level beside a charge of 0 isn't settled here either.", "As the Fermi level rises through the gap, the defect's charge seems to go from 0 to −1, then −3. (0/−1) isn't settled: at a charge of 0, its hole might trap itself in so polar a crystal, and no distortion that would trap it was calculated. (−1/−3) lies 3.71 eV above the valence-band top and 0.54 eV below the conduction-band bottom. It takes more than one electron at once (negative U), and there the charge −2 lies 0.23 eV higher. It isn't known whether the defect can turn positive.", "Counting from the valence-band top, the study from r²SCAN's energies, in the same gap, has (0/−1) not settled; (−1/−3) at 3.58 eV. Not all of that study's levels are settled.", "At a charge of −3, it has 4 O at 1.72 to 1.80 Å, where Te had 4 O at 1.86 to 2.18 Å, and lies 0.3 Å off the site, and one O atom has moved 1.6 Å off its site. At a charge of −1, it has 4 O at 1.72 to 1.81 Å, where Te had 4 O at 1.86 to 2.18 Å, and lies 0.5 Å off the site, and one O atom has moved 0.8 Å towards the defect's site.", "In the study in r²SCAN, the last electron at a charge of −3 is bound hardly more deeply, if at all, than one that traps itself in the perfect crystal, which gains 0.62 eV with its self-interaction avoided. So it may belong or pass to the host, and that charge may not be stable. HSE06 often makes so wide a gap too narrow, by a few tenths of an eV or, in the widest, by over 2 eV, so levels may lie further from one edge or both than is given, and one just inside the true gap may be missed."]}, "run_times": {"this_property": ["Our DFT code, r²SCAN single point (12 atoms, 48 k-points): 8 s on 4 vCPUs (AMD EPYC).", "Our DFT code, HSE06 single point with band energies (12 atoms, 32 k-points, bands at 4 k-points): 43 s on 16 vCPUs (AMD EPYC).", "Our DFT code, r²SCAN single point with band energies (12 atoms, 108 k-points, bands at 4 k-points): 9 s on 4 vCPUs (AMD EPYC).", "Our DFT code, r²SCAN DFPT Γ-point phonons, permittivity and Born charges with their ground state (12 atoms, 48 k-points, further k-points of its own for the field's response): 21 s on 16 vCPUs (AMD EPYC).", "pydefect, finite-size charge corrections, 20 runs: 2 to 3 s each on 4 vCPUs, summing to 45 s.", "Its runs, timed or not, include those on the perfect crystal, and the semilocal search for the defect's structures."]}}